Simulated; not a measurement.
{"formula": "V3Zn", "space_group": "Cmmm", "property": "Bader charges", "method": {"name": "r²SCAN, with Bader's analysis of the density", "program": "our DFT code", "known_error": "In our tests on over 100 crystals, our DFT code's and VASP's mean charges of an element differed by 0.01 e in the median, and by about 0.3 e at most, in perchlorates, where our DFT code's match a calculation with all the electrons."}, "notes": ["A Bader charge is not an oxidation state: in a salt it's usually smaller, and in an alloy it also counts how the atoms share the space.", "Our own script averages the atoms' charges, and gives any maximum of the density on a bond between two like atoms of a non-metal or metalloid to those atoms.", "Electrons between the atoms, as in an electride, count as an atom's unless the density has a maximum there."], "caution": "The crystal's structure or ground state is in some doubt; see the notes after the results.", "values": {"mean_charges_e": {"V": 0.17, "Zn": -0.52}, "mean_basin_volumes_Å3": {"V": 12.9, "Zn": 14.9}}, "structure": {"cell": {"a": 3.118, "b": 3.973, "c": 8.647}, "sites": [["V", "2a", 0, 0, 0], ["V", "4l", 0, 0.5, 0.2466], ["Zn", "2d", 0, 0, 0.5]], "relaxed_in": "r²SCAN", "starting_structure": "a calculated one from the Alexandria database"}, "ground_state": {"method": "r²SCAN", "program": "our DFT code", "energy_above_hull_meV_per_atom": 8, "magnetic_order": "antiferromagnetic", "kind_of_order_is_decided_in_this_method": false}, "notes_on_the_results": {"notes": ["The remaining notes are on the crystal's structure and ground state.", "The magnetic order is undecided, since the lowest states are too close to rank with confidence. DFT often gives a metal weak moments that the real one lacks, so this one's may not be real."]}, "run_times": {"this_property": ["Our DFT code, r²SCAN single point with Bader charges (8 atoms, 2,352 k-points, spin-polarised): 42 s on 16 vCPUs (AMD EPYC)."]}}